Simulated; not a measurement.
{"formula": "Rh2CuSn", "space_group": "Fm-3m", "property": "relaxed structure and ground state", "method": {"name": "LDA", "program": "dft", "in_general": "The crystal is relaxed with density functional theory in a plane-wave PAW code, using LDA, the local density approximation, with spin. DFT starts from a learned potential's guess (PET-MAD or PET-OMat) where that lies near the starting structure, and from the starting structure too where the guess goes far. A few collinear magnetic orders are tried wherever a moment survives, and the relaxation keeps the starting symmetry unless such an order lowers it. All this is at 0 K, for perfectly ordered crystals, without zero-point energy, spin–orbit coupling, a Hubbard U or long-range dispersion forces.", "caveats": ["Its PAW files were made for PBE, and in tests two programs' LDA formation energies typically differed by 0.01 eV per atom, and by 0.02 in oxides."]}, "values": {"volume_Å3_per_atom": 14.01, "density_g_per_cm3": 11.5, "formation_energy_eV_per_atom": -0.342, "band_gap_eV": 0.0, "magnetic_order": "none"}, "structure": {"cell": {"a": 6.075}, "sites": [["Rh", "8c", 0.25, 0.25, 0.25], ["Cu", "4a", 0, 0, 0], ["Sn", "4b", 0.5, 0.5, 0.5]], "relaxed_in": "LDA", "starting_structure": "a measured one from the Crystallography Open Database", "before_relaxation": {"space_group": "Fm-3m", "cell": {"a": 6.146}, "sites": [["Rh", "8c", 0.25, 0.25, 0.25], ["Cu", "4a", 0, 0, 0], ["Sn", "4b", 0.5, 0.5, 0.5]]}}, "measured": ["Measured at an unlisted temperature: a = 6.146 Å (Suits, Solid State Communications 18, 423, 1976; COD 1525353). The relaxed volume is 3.4% smaller."], "notes_on_the_results": {"notes": ["Relaxed Rh₂CuSn: space group Fm-3m, 4 atoms in the primitive cell, 14.01 Å³ per atom, 11.50 g/cm³", "Neighbours: Rh has 4 Cu at 2.63 Å, 4 Sn at 2.63 Å and 6 Rh at 3.04 Å. Cu has 8 Rh at 2.63 Å and 6 Sn at 3.04 Å. Sn has 8 Rh at 2.63 Å and 6 Cu at 3.04 Å.", "Formation energy: −0.342 eV per atom, from fcc Rh (space group Fm-3m), fcc Cu (space group Fm-3m) and white Sn (space group I4_1/amd; LDA puts this form 18 meV per atom lower than grey Sn).", "Magnetism: no moments. No lower state came from starting with parallel spins.", "Band gap (LDA): none, so it is a metal. The density of states at the Fermi level, averaged over about 0.1 eV, is 0.39 per eV per atom."]}, "run_times": {"this_calculation": ["LDA single point, 4 runs (4 atoms): from 4 s (6×6×6 k-mesh, spin-polarised) to 5 s (8×8×8 k-mesh, spin-polarised, light settings) on 4 vCPUs (Intel Xeon), summing to 18 s.", "LDA relaxation, 2 runs (4 atoms): 5 s (9×9×9 k-mesh, 4 steps) and 10 s (16×16×16 k-mesh, 3 steps) on 4 vCPUs (Intel Xeon).", "LDA single point with band energies (4 atoms, 9×9×9 k-mesh, bands at 132 k-points): 6 s on 4 vCPUs (Intel Xeon).", "Together these used 2.6 vCPU-minutes."]}}